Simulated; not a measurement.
{"formula": "Sr4Zr3TiO12", "space_group": "P-1", "property": "point defect", "of": {"defect": "Ti vacancy"}, "method": {"name": "HSE06 supercell at one k-point, with the atoms held where r²SCAN left them after a search in PBEsol, and corrected for its size", "program": "VASP 6.6.1, with our DFT code for the band gap and the permittivities, and pydefect 0.10.1 for the correction", "known_error": "This sort of defect wasn't checked systematically, but donors' levels deeper than 0.1 eV were 0.3 eV from measured ones on average, and anion vacancies' 0.5 eV."}, "notes": ["Charges from +4 to −4 were calculated, in a supercell of 80 atoms whose images lie 11.5 Å apart. There, at one mean-value k-point, away from Γ, VASP relaxed 79 defect structures with PBEsol, and then, with r²SCAN, the best at each charge that the defect held. A relaxation stops, often at its first step in the second functional, once it is predicted to gain under 4 meV more in the first or 8 meV in the second, and that gain is counted. One that runs out of steps may have up to 50 meV left. The size correction (after Kumagai and Oba) uses a static permittivity of 65 to over 200 by axis.", "At a charge of −2 or above, the vacancy's holes can bond the anions around it in many ways. So further starting structures brought those anions together, or moved one towards the empty site. The most promising new structures, if any, were also relaxed in r²SCAN, and count where it finds them clearly lower. A still lower one isn't ruled out.", "Only the nearest neighbours are listed, so longer bonds may be left out.", "In such a compound of Ti, HSE06's gap may be too wide as well as too narrow, and the levels' depths err with it.", "The remaining notes are on the crystal's structure and ground state.", "In a wide-gap oxide of Ti, V, Nb, Ta, Mo or W, the gap in r²SCAN is typically 0 to 15% below the measured edge of absorption, by our tests."], "caution": "Some of these results are doubtful; see the notes after them.", "structure": {"cell": {"a": 5.736, "b": 5.742, "c": 8.138, "alpha": 89.94, "beta": 89.97, "gamma": 89.94}, "sites": [["Sr", "2i", 0.0022, 0.4805, 0.7416], ["Sr", "2i", 0.4975, 0.9778, 0.7421], ["Zr", "1a", 0, 0, 0], ["Zr", "1b", 0, 0, 0.5], ["Zr", "1e", 0.5, 0.5, 0], ["Ti", "1h", 0.5, 0.5, 0.5], ["O", "2i", 0.0636, 0.9849, 0.2511], ["O", "2i", 0.2023, 0.7017, 0.9663], ["O", "2i", 0.2417, 0.7264, 0.5309], ["O", "2i", 0.2735, 0.241, 0.5287], ["O", "2i", 0.2985, 0.2022, 0.9694], ["O", "2i", 0.4424, 0.4916, 0.2592]], "relaxed_in": "r²SCAN", "starting_structure": "a calculated one from the Materials Project"}, "values": {"host_band_gap_eV": 4.24, "stable_charges": null, "transition_levels": [{"charges": "+3/0", "above_valence_band_eV": null, "below_conduction_band_eV": null}, {"charges": "0/-4", "above_valence_band_eV": 1.66, "below_conduction_band_eV": 2.58}]}, "ground_state": {"method": "r²SCAN", "program": "our DFT code", "energy_above_hull_meV_per_atom": 14, "magnetic_order": "none"}, "notes_on_the_results": {"notes": ["VASP then ran HSE06 on ten of the defect's structures and on the perfect cell, with the atoms held. Those are the states that were stable in r²SCAN or might become so, and the hybrid hasn't tested any other charge. The valence-band top is the perfect cell's highest level, moved by r²SCAN's step from its k-point to the true top, and the gap of 4.2 eV is HSE06's by our DFT code.", "The study in r²SCAN has these doubts. The closed shell at a charge of +2 came out unstable beside a stable open one, from whose structure it wasn't started. So a lower form or spin of it may have been missed, and its energy and levels aren't settled. With the Fermi level at the valence-band top, Zr on Ti's site and a distant vacancy of Zr together cost 2.2 eV less, so there this vacancy may turn into such a pair. The hybrid ran only on its structures, so a level beside a charge of +2 isn't settled here either.", "As the Fermi level rises through the gap, the defect's charge seems to go from +3 to 0, then −4. (+3/0) isn't settled, and came out 1.31 eV above the valence-band top and 2.93 eV below the conduction-band bottom. It takes more than one electron at once (negative U), and there the charge +2 lies 1.57 eV higher and +1 lies 0.39 eV higher. (0/−4) lies 1.66 eV above the valence-band top and 2.58 eV below the conduction-band bottom. It takes more than one electron at once (negative U), and there the charge −1 lies 0.36 eV higher, −2 lies 0.35 eV higher and −3 lies 0.67 eV higher.", "Counting from the valence-band top, the study from r²SCAN's energies, in the same gap, has (+4/+3) at 0.22 eV; (+3/0) at 1.28 eV; (0/−4) at 1.57 eV. Not all of that study's levels are settled.", "At a charge of −4, its 6 nearest O (at first 1.99 Å away) move about 0.25 Å outwards. At a charge of 0, one O atom nearby moves 1.8 Å, and then has 2 O at 1.46 Å. At a charge of +3, with one unpaired electron and 92% of the atoms' spin on two O, one O atom nearby moves 1.8 Å, into the empty site, and then has 2 O at 1.47 Å, while one other O atom moves 1.4 Å, and 5 atoms have between them formed 3 O–O bonds of 1.34 to 1.47 Å.", "At a charge of −1, HSE06 leaves a force of 1.6 eV/Å, net of any in the perfect cell, on an atom of a localised state that misses being stable by 0.36 eV, so that state might gain up to some tenths of an eV by relaxing."]}, "run_times": {"this_property": ["Our DFT code, r²SCAN single point (20 atoms, 36 k-points): 22 s on 4 vCPUs (Intel Xeon Platinum 8488C).", "Our DFT code, HSE06 single point (20 atoms, 24 k-points): 62 s on 16 vCPUs (AMD EPYC).", "Our DFT code, r²SCAN single point with band energies (20 atoms, 64 k-points, bands at 4 k-points): 23 s on 4 vCPUs (Intel Xeon Platinum 8488C).", "Our DFT code, r²SCAN DFPT Γ-point phonons, permittivity and Born charges with their ground state (20 atoms, 36 k-points, further k-points of its own for the field's response): 3.0 min on 4 vCPUs (Intel Xeon 6975P-C).", "Our DFT code, r²SCAN DFPT Γ-point phonons with their ground state (20 atoms, 150 k-points): 2.1 min on 16 vCPUs (AMD EPYC).", "pydefect, finite-size charge corrections, 91 runs: 2 to 5 s each on 4 vCPUs, summing to 3.6 min.", "Its runs, timed or not, include those on the perfect crystal, and the semilocal search for the defect's structures."]}}